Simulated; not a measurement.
{"formula": "CsTlCO3", "space_group": "C2/m", "property": "orbital make-up of the electronic states", "method": {"name": "r²SCAN, with Löwdin's projections of the states", "program": "our DFT code", "known_error": "In our tests on 61 crystals, our DFT code and VASP agreed within 0.05 eV on a centre and 1 point on a share nine times in ten, but another choice of orbitals often changes a share by 10 to 60% of itself, and typically moves a centre by 0.1 eV, or by 0.3 for an early metal's d and 0.7 for a metal's p."}, "notes": ["Our DFT code projects the states on free atoms' orbitals, made orthogonal by Löwdin's method, and our own script averages over energy, so counts and shares are approximate.", "A shell's centre is the mean energy of the middle 80% of its filled states, over all its element's atoms, and its marks are the means around their 10% and 90% points. Its count includes its share of the bonds, so a formally empty shell has one too.", "What a shell has below the lowest energy that is counted, as in the 2s bands of N, O and F, is left out, so its count can be short.", "Energies are from the valence-band top, and states are counted down to −12 eV, or −17 for Cs 5p and Tl 6s. A shell may have gaps between its marks, so its centre is a mean and needn't be a level. Weight in a distant band can pull a mark far out, and the centre too.", "The shares of the highest filled and the lowest empty state are means over any states that are degenerate with them. Those within 0.3 eV can differ, since a flatter band nearby can outweigh that state.", "The rest of the states lies in shells that aren't named, such as most elements' outer s, or in no orbital, as between the atoms. Most metals' empty p shells aren't projected on, so their neighbours' counts and shares take in part of that weight.", "The empty d shell of Cs isn't projected on, so the other atoms' shares take in part of that weight.", "These states are calculated without spin–orbit coupling, which would split Cs 5p and Tl 6p.", "The remaining notes are on the crystal's structure and ground state.", "The gap in r²SCAN is typically 20 to 30% too narrow, by our tests."], "values": {"filled_shells": {"Cs 5p": {"electrons_per_atom": 5.9, "centre_eV": -6.97, "lower_mark_eV": -7.6, "upper_mark_eV": -5.9}, "Tl 6s": {"electrons_per_atom": 1.8, "centre_eV": -3.11, "lower_mark_eV": -6.0, "upper_mark_eV": -0.4}, "Tl 6p": {"electrons_per_atom": 0.7, "centre_eV": -2.62, "lower_mark_eV": -7.5, "upper_mark_eV": -0.3}, "C 2p": {"electrons_per_atom": 1.4, "centre_eV": -5.66, "lower_mark_eV": -6.7, "upper_mark_eV": -4.9}, "O 2p": {"electrons_per_atom": 4.8, "centre_eV": -2.89, "lower_mark_eV": -6.9, "upper_mark_eV": -0.3}}, "shares_within_0.3_eV_of_the_valence_band_top_percent": {"O 2p": 88, "Tl 6s": 6, "Tl 6p": 4, "the rest": 2}, "shares_within_0.3_eV_of_the_conduction_band_bottom_percent": {"Tl 6p": 67, "O 2p": 4, "C 2p": 1, "Tl 6s": 1, "the rest": 27}, "shares_of_the_highest_filled_state_percent": {"O 2p": 98, "the rest": 1}, "shares_of_the_lowest_empty_state_percent": {"Tl 6p": 70, "O 2p": 4, "C 2p": 1, "the rest": 25}}, "structure": {"cell": {"a": 13.872, "b": 5.341, "c": 8.811, "beta": 127.58}, "sites": [["Cs", "4i", 0.0854, 0, 0.2826], ["Tl", "4i", 0.3343, 0, 0.2261], ["C", "4i", 0.3285, 0, 0.8774], ["O", "4i", 0.2912, 0, 0.7055], ["O", "8j", 0.1524, 0.2914, 0.031]], "relaxed_in": "r²SCAN", "starting_structure": "a calculated one, made by putting other elements into a structure from the Materials Project or the Crystallography Open Database and relaxing it with the learned potential PET-OMat"}, "ground_state": {"method": "r²SCAN", "program": "our DFT code", "energy_above_hull_meV_per_atom": 0, "magnetic_order": "none"}, "notes_on_the_results": {"notes": ["The highest energy at which Cs 5p holds most of the states is −6.52 eV, and the next band begins 0.30 eV above that."]}, "run_times": {"this_property": ["Our DFT code, r²SCAN single point with density of states (12 atoms, 6×6×6 k-mesh, 12×12×12 k-mesh for the density of states): 69 s on 16 vCPUs (Intel Xeon)."]}}